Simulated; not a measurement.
{"formula": "BaPdF6", "space_group": "R-3m", "property": "Bader charges", "method": {"name": "r²SCAN, with Bader's analysis of the density", "program": "our DFT code", "known_error": "In our tests on over 100 crystals, our DFT code's and VASP's mean charges of an element differed by 0.01 e in the median, and by about 0.3 e at most, in perchlorates, where our DFT code's match a calculation with all the electrons."}, "notes": ["A Bader charge is not an oxidation state: in a salt it's usually smaller, and in an alloy it also counts how the atoms share the space.", "Our own script averages the atoms' charges, and gives any maximum of the density on a bond between two like atoms of a non-metal or metalloid to those atoms.", "The remaining notes are on the crystal's structure and ground state.", "In our tests on compounds of Rh, Ir, Pd, Pt or Au with oxygen or a halogen, the gap in r²SCAN was typically 30 to 50% narrower than HSE06's, which may itself be too wide."], "structure": {"cell": {"a": 7.476, "c": 7.179}, "sites": [["Ba", "3a", 0, 0, 0], ["Pd", "3b", 0, 0, 0.5], ["F", "18h", 0.1167, 0.8833, 0.664]], "relaxed_in": "r²SCAN", "starting_structure": "a calculated one from the Open Quantum Materials Database"}, "values": {"mean_charges_e": {"Ba": 1.79, "Pd": 1.9, "F": -0.61}, "mean_basin_volumes_Å3": {"Ba": 22.9, "Pd": 10.4, "F": 13.8}}, "ground_state": {"method": "r²SCAN", "program": "our DFT code", "energy_above_hull_meV_per_atom": 0, "magnetic_order": "none"}, "run_times": {"this_property": ["Our DFT code, r²SCAN single point with Bader charges (8 atoms, 325 k-points): 8 s on 4 vCPUs (AMD EPYC)."]}}